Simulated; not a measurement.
{"property": "core-level binding energies and their shifts (XPS)", "surface": "hydroxylated wurtzite ZnO(0001), with 5.6 bridging OH per nm²", "species": "CO2 (carbon dioxide), adsorbed whole. Its C is bonded to 1 O of the surface; 2 of its O are each bonded to 1 Zn of the surface. It accepts 1 hydrogen bond. Within the slab 4 Zn–O and 1 O–H bonds opened and 1 O–H bond formed.", "structure_from": "r²SCAN+rVV10 in our DFT code relaxed it, after a search with a learned potential. It's the lowest structure found in which the adsorbate stays whole, and its reactions, which may lead lower, weren't searched for. In that functional it lies at -1.61 eV from the clean slab and the free adsorbate.", "series": ["Core levels after adsorption of oxidants on hydroxylated wurtzite ZnO(0001), with 5.6 bridging OH per nm², changing the oxidant", "Core levels after adsorption of CO2 on hydroxylated (0001) faces of semiconductors, changing the compound", "Core levels after adsorption of CO2 on hydroxylated crystalline oxides, changing the oxide"], "slab": "The slab was cut from the bulk crystal, with 4 bilayers, of which the lowest 2 are held. It has one OH for every two top Zn, at places that were sought with the learned potential PET-MAD and ranked in r²SCAN+rVV10. Its back has H on half of the O, which fills its bands. Here its cell has 12 H, 56 O, 48 Zn and C in all, on 1.08 nm², which makes 0.92 of the added species per nm². The slab is undoped, so the field of the crystal's spontaneous polarisation isn't screened by carriers.", "definition": "A binding energy is the energy that takes one electron out of that atom's core shell, with the other electrons relaxed and the nuclei held, as in the main line of an X-ray photoelectron spectrum (XPS). It counts from the clean face's vacuum level, with the substrate's own lines held where they are on the clean face, as spectra are aligned in practice. A measured spectrum counts from the sample's Fermi level, and so lies several eV lower, so it's the distances between the lines here, the substrate's included, that compare with one. A shift is this line less the other, so that a positive one is a higher binding energy. Its initial-state part is the change in the depth of the shell's Kohn–Sham level without a hole, and its final-state part is the rest, which is negative where the hole is better screened. Satellites, multiplets and vibrations are left out.", "method": "Plane-wave PAW DFT in VASP 6.6.1, in r²SCAN, HSE06 and PBEsol, all on that one structure, with a cutoff of 450 eV, real-space projectors, Gaussian smearing of 0.05 eV, the Γ point, and the Coulomb kernel cut off across the vacuum. The PAW files are H, O, Zn and C. Each energy is the difference of two self-consistent total energies, with and without the hole (ΔSCF). The hole is spherical and has no spin, and the rest of the core is frozen. The runs have no spin. The electron leaves the slab. Our own classical correction turns the thin slab, with a hole in every cell, into a thick solid with one hole. It treats the hole as a charge in a layered dielectric (after Komsa and Pasquarello, Phys. Rev. Lett. 110, 095505, 2013), whose permittivity is the slab's own answer to a field in r²SCAN. With a hole the bands' fillings are held, with few or no empty bands, so VASP's warnings of too few bands and of their order are expected. The energy is minimised until a step gains under 3 meV, or for at most 16 steps (twice, if those still gain over 30), in PBEsol from the ground state's orbitals, and then in each other functional from the last one's. That aims at the state which grows out of the ground state, though where the hole pulls an empty level down, electrons can drift into it. Charges are Bader's, from critic2, and count the hole's own. They're only a rough guide to a shift, since a hole makes its atom's basin swell, and the border between two atoms of one element moves easily. So a species' gain of Bader electrons overstates what the hole draws from the slab, most of all where its atom is bonded to the surface. A bond here is a distance within about 0.4 Å of the sum of two covalent radii.", "scale": "The calculation gives only differences, so each functional is made to match one measured line of each element, which no shift depends on: O 1s at 539.9 eV in H2O gas (as given by Ozaki et al., 2016); C 1s at 290.84 eV in CH4 gas (as given by Wang and Chong, 2025); Zn 2p3/2 at 1021.8 eV from the Fermi level in zinc (as given by the X-Ray Data Booklet), with HSE06 made to match r²SCAN on ZnMe2 gas instead. ", "known_errors": "Our lab check was on OH, water and small molecules on oxides, half of them on TiO₂. r²SCAN missed 14 measured shifts between two lines of one element in one sample by 0.30 eV on average, or 11% of their mean size (HSE06 by 0.31 eV and PBEsol by 0.29 eV), and by 1.1 at most, and had the right sign in 14 of the 14 of 0.2 eV or more. It missed 4 distances between lines of unlike elements by 0.34 eV on average, or 0.16% (HSE06 by 0.26 eV and PBEsol by 0.53 eV), and by 0.5 at most. That met our own marks. The scale of Zn is set in a metallic crystal, and carries over to other materials less well. On such scales r²SCAN's binding energies of gases were off from measurements by -0.1 to +0.1 eV for Sn, -1.2 to -0.3 eV for Ti, -1.1 to -0.3 eV for Cr, +0.3 to +0.4 eV for Fe and +0.2 to +0.9 eV for Co (at most 0.3%), and no other element was tested. A distance between such a line and another element's has that error too, and shifts between like compounds should be surer. On the molecules by which we chose the PAW files, r²SCAN's shifts differed on average from those of all-electron PySCF, whose whole core relaxes, by 0.03 eV for O (2%; 8 molecules; 0.05 eV in the final-state part alone), 0.05 eV for C (1%; 10 molecules; 0.03 eV in the final-state part alone) and 0.14 eV for Zn (6%; 3 molecules; 0.29 eV in the final-state part alone). In tests on a few insulators and semiconductors, a line moved by 0.03 eV on average and 0.16 at most with the holes twice as far apart, at the same coverage (21 holes, in PBEsol); by 0.03 eV on average and 0.10 at most with a thicker slab (9 holes, in PBEsol); by 0.01 eV on average and 0.08 at most with a finer k-mesh (15 holes, in PBEsol); by 0.03 eV on average and 0.13 at most with a cutoff of 600 eV and exact projectors (9 holes, in r²SCAN). Between our thin slabs of one compound, the distance of the substrate's own lines from each other varies by up to about 0.4 eV (0.7 in SrTiO₃). No shift of a surface species from a free molecule was checked against measurements, and such a one also has the error of the face's vacuum level. The lines are for this coverage, and include the field of the species in the other cells. In three PBEsol tests outside metals, a quarter of the coverage moved a line by 0.14 to 0.37 eV, or 14 to 27% of the species' change to the vacuum level. A line also depends on its structure: bonds 0.02 Å shorter moved one molecule's Hf 4f by 0.22 eV.", "substrate": {"about": "Its own lines are of a hole on one atom near the clean slab's middle, which is only 5 Å under its outermost atoms, moved by their initial-state shifts to the mean of that element's atoms there.", "doubt": "This polar slab has a field of its own, which tilted the inner levels by about 0.14 eV a bilayer in a PBEsol test of one ending. That lowers the top's lines against the substrate's own by roughly 0.2 eV, which isn't taken out, and can be most of a shift.", "binding_energy_eV": {"Zn 2p3/2": {"r²SCAN": 1024.07, "HSE06": 1024.06, "PBEsol": 1024.09}, "O 1s": {"r²SCAN": 533.28, "HSE06": 533.11, "PBEsol": 533.52}}, "standard_deviation_of_those_atoms'_levels_in_r²SCAN_eV": {"Zn": 0.13, "O": 0.07}, "electronic_permittivity_in_the_slab's_middle_in_r²SCAN": 4.5, "change_of_the_vacuum_level_from_the_clean_face's_in_r²SCAN_eV": 1.45}, "lines": [{"line": "O 1s", "atom": "O1", "which_is": "O in CO2, bonded to C, and to Zn of the surface", "atoms_like_it_with_itself": 2, "bond_lengths_ang": {"C": [1.28], "surface Zn": [2.01]}, "hydrogen_bonds": ["accepted from O, 2.10 Å from the H"], "height_over_the_clean_face's_outermost_heavy_atom_ang": 0.6, "binding_energy_eV": {"r²SCAN": 534.4, "HSE06": 534.36, "PBEsol": 534.48}, "shifts": [{"from": "the substrate's own line", "eV": {"r²SCAN": 1.13, "HSE06": 1.24, "PBEsol": 0.96}, "initial-state_part_in_r²SCAN_eV": -0.15, "final-state_part_in_r²SCAN_eV": 1.28}, {"from": "free CO2's O bonded to C", "eV": {"r²SCAN": -7.04, "HSE06": -7.07, "PBEsol": -6.94}, "initial-state_part_in_r²SCAN_eV": -4.38, "final-state_part_in_r²SCAN_eV": -2.66}], "in_r²SCAN": {"bader_charge_without_and_with_the_hole_e": [-1.26, -0.72], "species'_gain_of_bader_electrons_with_the_hole": 0.37, "correction_for_the_hole's_images_already_included_eV": 3.02}}, {"line": "C 1s", "atom": "C2", "which_is": "C in CO2, bonded to 2 O, and to O of the surface", "atoms_like_it_with_itself": 1, "bond_lengths_ang": {"O": [1.28, 1.29], "surface O": [1.32]}, "height_over_the_clean_face's_outermost_heavy_atom_ang": 0.6, "doubt": "Its energy was slow to settle, probably as electrons drifted into a level that the hole pulls down. So every functional's value may include some or all of that transfer, and a measured line may be split, or lie higher. ", "binding_energy_eV": {"r²SCAN": 292.1, "HSE06": 292.43, "PBEsol": 291.91}, "shifts": [{"from": "free CO2's C bonded to 2 O", "eV": {"r²SCAN": -5.53, "HSE06": -5.48, "PBEsol": -5.47}, "initial-state_part_in_r²SCAN_eV": -2.42, "final-state_part_in_r²SCAN_eV": -3.11}], "in_r²SCAN": {"bader_charge_without_and_with_the_hole_e": [2.27, 0.92], "species'_gain_of_bader_electrons_with_the_hole": 0.96, "correction_for_the_hole's_images_already_included_eV": 2.99}}, {"line": "Zn 2p3/2", "atom": "Zn3", "which_is": "surface Zn bonded to 3 O, and to O of the species", "atoms_like_it_with_itself": 2, "bond_lengths_ang": {"O": [1.93, 1.96, 1.99], "species O": [2.0]}, "height_over_the_clean_face's_outermost_heavy_atom_ang": -1.3, "binding_energy_eV": {"r²SCAN": 1024.19, "HSE06": 1024.23, "PBEsol": 1024.18}, "shifts": [{"from": "the substrate's own line", "eV": {"r²SCAN": 0.12, "HSE06": 0.17, "PBEsol": 0.09}, "initial-state_part_in_r²SCAN_eV": -0.05, "final-state_part_in_r²SCAN_eV": 0.17}], "in_r²SCAN": {"bader_charge_without_and_with_the_hole_e": [1.29, 1.88], "range_of_the_like_atoms'_initial-state_shifts_from_this_one_eV": [0.0, 0.08], "correction_for_the_hole's_images_already_included_eV": 2.79}}, {"line": "O 1s", "atom": "O4", "which_is": "surface O bonded to Zn, and to C of the species", "atoms_like_it_with_itself": 1, "bond_lengths_ang": {"Zn": [2.02], "species C": [1.32]}, "hydrogen_bonds": ["accepted from O, 1.56 Å from the H"], "height_over_the_clean_face's_outermost_heavy_atom_ang": 0.6, "binding_energy_eV": {"r²SCAN": 534.61, "HSE06": 534.58, "PBEsol": 534.69}, "shifts": [{"from": "the substrate's own line", "eV": {"r²SCAN": 1.34, "HSE06": 1.46, "PBEsol": 1.17}, "initial-state_part_in_r²SCAN_eV": 0.18, "final-state_part_in_r²SCAN_eV": 1.16}], "in_r²SCAN": {"bader_charge_without_and_with_the_hole_e": [-1.25, -0.73], "correction_for_the_hole's_images_already_included_eV": 3.02}}, {"line": "O 1s", "atom": "O5", "which_is": "surface O bonded to 2 H and Zn", "atoms_like_it_with_itself": 1, "bond_lengths_ang": {"H": [0.96, 1.03], "Zn": [2.06]}, "hydrogen_bonds": ["donated to O, 1.56 Å from the H"], "height_over_the_clean_face's_outermost_heavy_atom_ang": 0.6, "binding_energy_eV": {"r²SCAN": 536.54, "HSE06": 536.54, "PBEsol": 536.44}, "shifts": [{"from": "the substrate's own line", "eV": {"r²SCAN": 3.26, "HSE06": 3.42, "PBEsol": 2.92}, "initial-state_part_in_r²SCAN_eV": 1.28, "final-state_part_in_r²SCAN_eV": 1.98}], "in_r²SCAN": {"bader_charge_without_and_with_the_hole_e": [-1.31, -0.81], "correction_for_the_hole's_images_already_included_eV": 3.05}}, {"line": "Zn 2p3/2", "atom": "Zn6", "which_is": "surface Zn bonded to 4 O", "atoms_like_it_with_itself": 2, "bond_lengths_ang": {"O": [1.97, 1.97, 1.98, 2.02]}, "height_over_the_clean_face's_outermost_heavy_atom_ang": -1.3, "binding_energy_eV": {"r²SCAN": 1024.51, "HSE06": 1024.57, "PBEsol": 1024.47}, "shifts": [{"from": "the substrate's own line", "eV": {"r²SCAN": 0.44, "HSE06": 0.51, "PBEsol": 0.38}, "initial-state_part_in_r²SCAN_eV": 0.24, "final-state_part_in_r²SCAN_eV": 0.2}], "in_r²SCAN": {"bader_charge_without_and_with_the_hole_e": [1.29, 1.88], "range_of_the_like_atoms'_initial-state_shifts_from_this_one_eV": [0.0, 0.23], "correction_for_the_hole's_images_already_included_eV": 2.79}}], "agreement_of_the_functionals": {"shifts_whose_sign_they_agree_on": 6, "shifts_whose_sign_they_disagree_on": 0, "other_shifts_within_0.1_eV_of_zero_in_one_or_more": 1, "their_mean_span": "0.21 eV, or 8% of the shifts' mean size"}, "clean_face's_top_atoms'_binding_energies_in_r²SCAN_eV": ["O bonded to H and 3 Zn, 0.0 Å deep: 534.63", "Zn bonded to 5 O, 1.1 Å deep: 1024.53", "Zn bonded to 4 O, 1.4 Å deep: 1024.38", "O bonded to 4 Zn, 1.7 Å deep: 533.29", "O bonded to 4 Zn, 2.1 Å deep: 533.06"], "structure": {"about": "In Å, with z along the outward normal. The atoms with lines are numbered, and the rest of the species and the slab's nearest atoms follow.", "cell_ang": [[11.174, 0.0, 0.0], [-5.587, 9.677, 0.0], [0.0, 0.0, 22.0]], "atoms": ["O1 0.00 0.00 0.00", "C2 -0.78 1.01 0.00", "Zn3 -2.58 0.94 -1.97", "O4 -0.26 2.22 -0.02", "O5 -2.19 3.94 0.00", "Zn6 0.27 2.56 -1.95", "O -2.06 0.89 -0.03", "H -2.91 3.54 0.49", "H -1.44 3.25 0.06", "O -4.45 1.00 -2.43", "O -1.57 -0.61 -2.62", "O 1.16 4.27 -2.33", "O 1.24 0.94 -2.49", "O -1.59 2.53 -2.62", "Zn 0.26 -0.71 -1.87", "Zn -2.59 4.10 -2.02", "H -0.84 -1.92 0.06", "O -1.13 -2.67 -0.48", "Zn -4.41 0.97 -4.41", "Zn 1.19 4.21 -4.39", "O 0.28 2.59 -5.08", "Zn 1.20 0.94 -4.46", "Zn -1.61 -0.65 -4.56", "Zn -2.42 -2.25 -1.90", "Zn -1.63 2.55 -4.57", "O -2.58 0.95 -5.18", "O -1.62 5.66 -2.66", "Zn 3.11 4.19 -1.99", "Zn 3.13 0.89 -2.01", "Zn -5.50 -0.63 -1.76", "O -4.48 4.17 -2.41"]}, "run_times": ["the ground state of a slab in VASP, in PBEsol and then r²SCAN and then HSE06, with its answer to a field (117 atoms): 1,765 s on 16 vCPUs (Intel Xeon).", "a core hole of a slab in VASP, in PBEsol and then r²SCAN and then HSE06, 6 runs (117 atoms): 1,039 to 1,799 s each on 16 vCPUs (AMD EPYC, Intel Xeon)."]}